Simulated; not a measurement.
{"formula": "Mn3TiSe6", "space_group": "R3", "property": "orbital make-up of the electronic states", "method": {"name": "r²SCAN, with Löwdin's projections of the states", "program": "our DFT code", "known_error": "In our tests on 61 crystals, our DFT code and VASP agreed within 0.05 eV on a centre and 1 point on a share nine times in ten, but another choice of orbitals often changes a share by 10 to 60% of itself, and typically moves a centre by 0.1 eV, or by 0.3 for an early metal's d and 0.7 for a metal's p."}, "notes": ["Our DFT code projects the states on free atoms' orbitals, made orthogonal by Löwdin's method, and our own script averages over energy, so counts and shares are approximate.", "A shell's centre is the mean energy of the middle 80% of its filled states, over all its element's atoms, and its marks are the means around their 10% and 90% points. Its count includes its share of the bonds, so a formally empty shell has one too.", "Energies are from the Fermi level, and states are counted down to −12 eV, or −17 for Ti 3d and Se 4p. A shell may have gaps between its marks, so its centre is a mean and needn't be a level. Weight in a distant band can pull a mark far out, and the centre too.", "Densities of states are of both spins, and are converged to about 5%, except beside narrow peaks and in dips. Those at the Fermi level are averaged over about 0.1 eV, so beside a steep edge they take in its tail.", "The rest of the states lies in shells that aren't named, such as most elements' outer s, or in no orbital, as between the atoms. Most metals' empty p shells aren't projected on, so their neighbours' counts and shares take in part of that weight.", "These states are calculated without spin–orbit coupling, which would split Se 4p.", "The remaining notes are on the crystal's structure and ground state.", "Without a U, r²SCAN can turn an insulating sulfide or selenide with moments into a metal, as r²SCAN did GaV₄S₈ in our tests, though most such metals had no gap in HSE06 either.", "r²SCAN can give a metal moments that are too large, or that the real one lacks, and can choose the wrong order."], "caution": "The crystal's structure or ground state is in some doubt; see the notes after the results.", "values": {"filled_shells": {"Mn 3d": {"electrons_per_atom": 5.3, "centre_eV": -3.59, "lower_mark_eV": -4.8, "upper_mark_eV": -1.8}, "Ti 3d": {"electrons_per_atom": 2.6, "centre_eV": -2.75, "lower_mark_eV": null, "upper_mark_eV": -0.6}, "Se 4p": {"electrons_per_atom": 4.7, "centre_eV": -3.14, "lower_mark_eV": -5.3, "upper_mark_eV": -1.0}}, "states_at_the_fermi_level_per_eV_per_atom": 0.35, "mean_states_per_eV_per_atom_in_ranges_from_the_fermi_level": {"−1.5 to 0 eV": 0.47, "−0.3 to 0 eV": 0.32, "0 to 0.3 eV": 0.36, "0 to 1.5 eV": 0.6}, "shares_at_the_fermi_level_percent": {"Se 4p": 61, "Mn 3d": 19, "Ti 3d": 16, "the rest": 4}, "states_at_the_fermi_level_per_eV_per_atom_of_its_element": {"Mn 3d": 0.22, "Ti 3d": 0.57, "Se 4p": 0.36}}, "structure": {"cell": {"a": 6.489, "c": 17.571}, "sites": [["Mn", "3a", 0, 0, 0], ["Mn", "3a", 0, 0, 0.1875], ["Mn", "3a", 0, 0, 0.4962], ["Ti", "3a", 0, 0, 0.6834], ["Se", "9b", 0.0078, 0.6913, 0.5917], ["Se", "9b", 0.0199, 0.3466, 0.7574]], "relaxed_in": "r²SCAN", "starting_structure": "a calculated one from the Alexandria database"}, "ground_state": {"method": "r²SCAN", "program": "our DFT code", "energy_above_hull_meV_per_atom": 64, "magnetic_order": "ferromagnetic"}, "notes_on_the_results": {"notes": ["Part of Ti 3d lies far down, among the s bands, which pull its lower mark down to −7.0 eV, so that isn't given as a value.", "Within 1.5 eV of the Fermi level the density of states, per eV and atom and averaged over about 0.1 eV, is highest (1.08) at +1.05 eV. Within 1.5 eV of the Fermi level it is lowest (0.19) at +0.60 eV.", "The remaining notes are on the crystal's structure and ground state.", "The Mn and Ti ions lie on a symmetry axis and, by a rough count from the net moment, may have their d level partly filled, and no run started from a Jahn–Teller distortion that alternates from ion to ion. So r²SCAN could have missed a gap that needs such a distortion, or an order of the orbitals or charges."]}, "run_times": {"this_property": ["Our DFT code, r²SCAN single point with density of states (10 atoms, 7×7×7 k-mesh, 12×12×12 k-mesh for the density of states, spin-polarised): 2.4 min on 16 vCPUs (AMD EPYC)."]}}